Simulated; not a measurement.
{"formula": "VCrSi4", "space_group": "P2", "property": "magnetic ground state among collinear orders", "method": {"name": "r²SCAN", "program": "dft", "known_error": "On metals of V to Ni other than oxides and halides in our tests, it told rightly whether a magnet has a net moment or is an antiferromagnet in 82 of 96, made strong magnets' net moments 14% too large on average, and gave moments to 13 of 22 that have no magnetic order. Its competing phases and elements may have used any of our builds. Put on one zero, their energies agreed within 0.13 meV per atom in nine of ten, but about one magnetic run in fifty ended in another state."}, "notes": ["The moments are spins alone, and a site's is that within a sphere whose radius is about 0.4 of its atom's shortest bond.", "A label such as V1 counts that element's sites, in the structure's order.", "Moments that are too large can reverse the polarisation's sign, as they do in iron.", "r²SCAN puts the magnetic metals Cr, Fe and Co too low in energy beside many of their compounds, so one that has been made can seem unstable, most of all where that element is among its competing phases.", "In our tests r²SCAN made most magnetic metals' net moments too large, a few by over half. A weak moment can be several times too large, and even a large one may not be real."], "caution": "Some of these results are doubtful; see the notes after them.", "structure": {"cell": {"a": 4.452, "b": 12.629, "c": 4.461, "beta": 119.8}, "sites": [["V", "1a", 0, 0, 0], ["V", "1a", 0, 0.4972, 0], ["V", "1c", 0.5, 0.667, 0], ["Cr", "1b", 0, 0.3301, 0.5], ["Cr", "1b", 0, 0.8337, 0.5], ["Cr", "1c", 0.5, 0.1673, 0], ["Si", "2e", 0.1715, 0.1663, 0.3367], ["Si", "2e", 0.1718, 0.6662, 0.3365], ["Si", "2e", 0.3348, 0.498, 0.6628], ["Si", "2e", 0.336, 0.8332, 0.1729], ["Si", "2e", 0.336, 1, 0.6655], ["Si", "2e", 0.3372, 0.3316, 0.1712]], "relaxed_in": "r²SCAN", "starting_structure": "a calculated one from the Materials Project"}, "values": {"magnetic_order": "ferromagnetic", "kind_of_order_is_decided_in_this_method": true, "net_moment_μB_per_formula_unit": 0.94, "magnetisation_T": 0.15, "site_moments_μB": {"V1": 0.25, "V2": 0.39, "V3": 0.43, "Cr1": 0.57, "Cr2": 0.92, "Cr3": 0.42, "Si4": -0.03}, "spin_polarisation_at_fermi_level_percent": -71, "list_of_orders": [{"order": "parallel spins", "energy_meV_per_magnetic_atom": 0}, {"order": "spins opposed in none of the Cr1–Cr3 pairs at 3.04 Å, none at 4.37 Å, all of the Cr1–V3 pairs at 4.81 Å and none of the Cr1–Cr2 pairs at 6.27 Å (0.2 μB on only half of the V)", "energy_meV_per_magnetic_atom": 9.9}, {"order": "spins opposed in none of the Cr1–V2 pairs at 4.40 Å, none of the Cr1–V3 pairs at 4.81 Å and all of the Cr1–Cr2 pairs at 6.27 Å (0.6 to 0.9 μB on only 2/3 of the Cr)", "energy_meV_per_magnetic_atom": 10.9}, {"order": "spins opposed in all of the Cr1–Cr3 pairs at 3.04 Å, all at 4.37 Å, all of the Cr1–V3 pairs at 4.81 Å and all of the Cr1–Cr2 pairs at 6.27 Å (0.2 μB on only half of the V and 0.2 to 0.8 μB on Cr)", "energy_meV_per_magnetic_atom": 19.8}]}, "ground_state": {"method": "r²SCAN", "program": "dft", "energy_above_hull_meV_per_atom": 23}, "notes_on_the_results": {"notes": ["By their coarse meshes of k-points, the list's energies can be several meV off.", "The polarisation is averaged over about 0.1 eV, and is negative since it favours the minority spin.", "This is the lowest state found from 51 collinear starts. The list's distances and energies, per magnetic atom, are from rougher runs with fewer k-points, on the structure relaxed from parallel spins. With the two compared states relaxed and with the full k-points, the best other state lies 8.9 meV per magnetic atom higher. The list leaves out further states, from +16.4 up. The atoms that count as magnetic here are 2/3 of the Cr.", "It isn't a half-metal: the majority spin has a gap of 0.29 eV, but the Fermi level lies 0.29 eV below it."]}}